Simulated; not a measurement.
{"formula": "AgCuAl2O4", "space_group": "P-6m2", "property": "point defect", "of": {"defect": "Ag vacancy"}, "method": {"name": "r²SCAN supercell at one k-point, searched from several starting structures in PBEsol, corrected for its size, and set against HSE06's band edges", "program": "VASP 6.6.1, with our DFT code for the band edges and the permittivity, and pydefect 0.10.1 for the correction", "known_error": "This sort of defect wasn't checked systematically, but donors' levels deeper than 0.1 eV were 0.4 eV from measured ones on average, and anion vacancies' 0.6 eV; formation energies were 0.5 eV off for Schottky and Frenkel pairs, nearly all in halides, and a like calculation of neutral oxygen vacancies was 0.8 eV off."}, "notes": ["Charges from +1 to −1 were calculated, in a supercell of 96 atoms whose images lie 9.9 Å apart. There, at one mean-value k-point, away from Γ, VASP relaxed eight defect structures with PBEsol, and then, with r²SCAN, the best at each charge that the defect held. A relaxation stops, often at its first step in the second functional, once it is predicted to gain under 4 meV more in the first or 8 meV in the second, and that gain is counted. One that runs out of steps may have up to 50 meV left. The size correction (after Kumagai and Oba) uses a static permittivity of 7.4 to 10.7 by axis.", "The remaining notes are on the crystal's structure and ground state.", "r²SCAN binds monovalent Cu in oxides too weakly against divalent Cu and the metal, by about 0.1 eV for each Cu atom in our test against measurement. So it makes Cu₂O unstable against CuO and Cu, though the real one is stable.", "r²SCAN puts Cu's and Ag's filled d levels too high, so such a compound's gap is typically 0.8 to 1.5 eV too narrow, and can close."], "caution": "Some of these results are doubtful; see the notes after them.", "structure": {"cell": {"a": 2.864, "c": 11.775}, "sites": [["Ag", "1a", 0, 0, 0], ["Cu", "1d", "1/3", "2/3", 0.5], ["Al", "2i", "2/3", "1/3", 0.2606], ["O", "2g", 0, 0, 0.1794], ["O", "2h", "1/3", "2/3", 0.3421]], "relaxed_in": "r²SCAN", "starting_structure": "a calculated one from the Open Quantum Materials Database"}, "values": {"host_band_gap_eV": 2.34, "stable_charges": [0, -1], "further_charges_may_be_stable": true, "transition_levels": [{"charges": "0/-1", "above_valence_band_eV": null, "below_conduction_band_eV": null}], "formation_energy_with_fermi_level_at_valence_band_top_eV": {"0": null, "-1": 1.29}, "formation_energy_with_fermi_level_in_mid_gap_eV": 0.12, "growth_for_these_energies": {"favours_the_defect": "most", "chemical_potentials_from_elements_at_0_K_eV": {"Ag": 0.0}, "in_equilibrium_with": ["the phases into which the crystal would decompose, in its place", "solid Al₂O₃ from the Materials Project", "solid CuO from the Materials Project"]}}, "ground_state": {"method": "r²SCAN", "program": "our DFT code", "energy_above_hull_meV_per_atom": 27, "magnetic_order": "none"}, "notes_on_the_results": {"notes": ["Aligned by the mean electrostatic potential, HSE06's valence-band top lies 0.83 eV below r²SCAN's, and its conduction-band bottom 0.20 eV above r²SCAN's, whose gap is 1.31 eV with the supercell's settings. Unless it is said below, a deep level stays put while those edges move, so its depth changes by that edge's shift.", "The level (0/−1) isn't settled: at a charge of 0, no state was found that holds its hole, but with a calculated band mass of 6.1 free-electron masses that would be bound too tightly for a hydrogen-like model. It isn't known whether the defect can turn positive.", "At a charge of −1, its 2 nearest O (at first 2.11 Å away) move by under 0.05 Å on average.", "These energies put the crystal 27 meV per atom above its competing phases of other formulas, which is within the functional's error, so it is taken as level with them, which narrows the chemical potentials' range or fixes them.", "These further numbers aren't settled. By r²SCAN's own states, at +1, 0 and −1, (0/−1) lies 5.24 eV inside the valence band. A level so far inside a band says little of the defect, since one of its two states is then far from the lowest at its charge.", "These numbers aren't settled, and are only for information. With the Fermi level at the valence-band top, the formation energy came out at 1.04 eV or less at a charge of 0. A bound isn't a run's energy, but that of the next charge with a weakly bound carrier added.", "With the Fermi level at the valence-band top, the formation energy is 4.60 eV at a charge of +1. By these runs that charge is never stable, and in a larger cell the defect may not keep it.", "O₂ is taken as no richer than at 1000 K and 1 bar, and all else is at 0 K. With the Fermi level less than 1.05 eV below the conduction-band bottom its energy is below zero, so it would form until it had pushed the Fermi level back."]}, "run_times": {"this_property": ["Our DFT code, r²SCAN single point (8 atoms, 128 k-points): 7 s on 4 vCPUs (AMD EPYC).", "Our DFT code, HSE06 single point with band energies (8 atoms, 300 k-points, bands at 4 k-points): 55 s on 16 vCPUs (AMD EPYC).", "Our DFT code, r²SCAN single point with band energies (8 atoms, 300 k-points, bands at 4 k-points): 6 s on 4 vCPUs (AMD EPYC).", "Our DFT code, r²SCAN DFPT Γ-point phonons, permittivity and Born charges with their ground state (8 atoms, 300 k-points, further k-points of its own for the field's response): 18 s on 16 vCPUs (AMD EPYC).", "pydefect, finite-size charge corrections, 7 runs: 2 to 3 s each on 4 vCPUs (AMD EPYC), summing to 19 s.", "Its runs, timed or not, include those on the perfect crystal, and any on an element, but not those behind its hull of competing phases."]}}